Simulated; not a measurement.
{"formula": "La2Rh4AuGe3", "space_group": "P-4m2", "property": "plasma frequency and Fermi velocity", "method": {"name": "r²SCAN", "program": "The DFT code and BoltzTraP2 26.3.1", "known_error": "In our tests on 28 metals, its plasma frequencies missed the measured ones by 13% in the median and were mostly too high, most of all in the magnets Fe and FeSn, at 1.7 and 2.6 times the measured."}, "notes": ["BoltzTraP2 interpolated the bands from 276 irreducible k-points. The sums over the Fermi surface are at 300 K, without spin–orbit coupling. The plasma frequency is Drude's, unscreened. All electrons are taken to have one mean free path λ, which isn't calculated. Correlations that make electrons heavier are left out."], "values": {"plasma_frequency_eV": 3.52, "rms_fermi_velocity_1e5_m_per_s": 4.27, "resistivity_times_mean_free_path_1e-16_ohm_m2": 17.8, "lowest_plasma_frequency_eV": 2.09, "highest_plasma_frequency_eV": 4.05, "resistivity_times_mean_free_path_along_best_axis_1e-16_ohm_m2": 13.5, "resistivity_times_mean_free_path_along_worst_axis_1e-16_ohm_m2": 50.4}, "structure": {"cell": {"a": 4.243, "c": 10.559}, "sites": [["La", "2g", 0, 0.5, 0.2558], ["Rh", "1a", 0, 0, 0], ["Rh", "1b", 0.5, 0.5, 0], ["Rh", "2g", 0, 0.5, 0.6507], ["Au", "1c", 0.5, 0.5, 0.5], ["Ge", "1d", 0, 0, 0.5], ["Ge", "2g", 0, 0.5, 0.8794]], "relaxed_in": "r²SCAN", "starting_structure": "a calculated one from the Alexandria database"}, "ground_state": {"method": "r²SCAN", "program": "dft", "energy_above_hull_meV_per_atom": 87, "magnetic_order": "none"}, "notes_on_the_results": {"notes": ["The plasma frequency is 4.05 eV in the ab plane and 2.09 along c, with a root mean square of 3.52. On their own k-mesh, these sums have 0.49 states per eV and atom at the Fermi level.", "The resistivity times λ is 13.5 × 10⁻¹⁶ Ω m² in the ab plane and 50.4 along c, with a harmonic mean of 17.8."]}, "run_times": {"this_property": ["r²SCAN single point with band energies (10 atoms, 256 k-points, bands at 50 k-points): 53 s on 4 vCPUs (Intel Xeon).", "r²SCAN single point with band energies, 4 runs (10 atoms, 256 k-points): from 11 s (bands at 126 k-points) to 25 s (bands at 320 k-points) on 16 vCPUs (AMD EPYC), summing to 77 s.", "BoltzTraP2, band interpolation and Boltzmann transport, 3 runs (10 atoms, 8 bands): from 3 s (50 irreducible k-points) to 5 s (276 irreducible k-points) on 4 vCPUs (AMD EPYC), summing to 11 s.", "Together these used 25 vCPU-minutes."]}}